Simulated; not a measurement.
{"what": "One Ar atom of 50 eV hits bare Cu(111), along the normal, as an ion from a plasma would", "aimed_at": "a point 0.1 Å from the middle of the widest gap between the top atoms", "series": "Other records change one of the energy, the projectile, the angle, the aim and the surface.", "method": "Born–Oppenheimer dynamics on r²SCAN forces from plane-wave PAW DFT in VASP, at a cutoff of 400 eV, with the PAW files Cu and Ar_GW, the Γ point, Gaussian smearing of 0.2 eV and no dipole correction. Our script moved the atoms by velocity Verlet, with a varying time step. The slab was relaxed in r²SCAN, to forces of 0.03 eV/Å, and starts at rest, with no thermal or zero-point motion. The Ar arrives as a neutral atom with 50 eV far from the surface, and stands for an ion that has been neutralised on its way in. The atoms at the slab's back are on weak springs, with friction and a mass of at least 16 daltons, so that they take up the shock as a deep solid would. Atoms over 5.2 Å to the side of the first contact have a weaker friction, which takes up what would have spread sideways, unless the projectile has touched them or they're off their sites. Spin-polarised states are tried as atoms come loose, but only for H and for those with two or more unpaired electrons when free, and not always for fast ones, which can be taken out from 1 Å beyond a bond's length. If a trial's state is lower, and the atom or group that gains the moment is loose, that gets the difference back as motion, having been pulled back by too high a state. Otherwise the difference is lost. Whatever comes clear of the slab is taken out of the cell, and its energy is corrected for the rest of its way by calculating it and the slab apart. The run ends 60 fs after the last atom had 1 eV or was on its way out, or at a limit of time or steps. It goes on for up to 510 fs after the hardest collision while a halogen, or a projectile heavier than He, is driven in and most of the energy is potential, since it may then rebound. If a bond has changed, an atom other than H is over 2 Å from its place, or the slab has gained or lost an atom, it's then relaxed with its back held, which is a sudden quench.", "surface": "The slab was cut from the bulk crystal, with 5 atomic layers. The lowest 2 are held at the bulk's places. For this impact it was repeated sideways, to 2.58 times the area. The cell is Cu₁₅₅, over 170 Å², and 8.2 Å thick. Here only 31 atoms count as its back, and the rest are free.", "known_errors": "This is one trajectory, and no yield or mean. The first collision changes smoothly with the aim and the energy, but what leaves and what damage stays can change wholly with a shift of a few tenths of an Å, as a real surface's vibrations would bring. The surface is undamaged, where one under a plasma is soon disordered. The electrons stay in their ground state, so an ion's neutralisation energy and any heating of the electrons are left out. Along the part of its path that lies no more than 1 Å outside the slab, Lindhard and Scharff's formula puts the projectile's loss to them at 2.9 eV (6% of its energy), which is only a rough guide for so slow an atom. The usual cells' sizes and frictions were tested with the learned potential NEP89 and a ZBL repulsion, on 780 impacts of Ar at 25 to 75 eV on 13 surfaces, against cells of about 800 to 1,500 atoms, which for the amorphous ones were wider but no deeper. The projectile's fate was the same in 97%, and the energy that it kept differed by a mean 0.4% of the impact's. Where either cell lost an atom off its top, both lost as many in about 70%. The counts of broken bonds differed by 28% of their mean. In r²SCAN this method passed our check against measured scattering and trapping of noble gases on Pt and W, which doesn't test damage or sputtering. For Xe of 4 to 14 eV on Pt(111), the 89 of 96 trajectories that left at the measured angles lost a mean 47% of their energy, against 53% measured at 800 K (Rettner, Barker and Bethune, Phys. Rev. Lett. 67, 2183 (1991), read off a later replot). Their mean error was 11% of the loss, and 34% of its larger changes, of which 94% had the right sign. That met the mark that we had set beforehand. Of He atoms of 8, 15 and 25 eV on W(100), in a narrower cell of 64 atoms with the c(2×2) reconstruction, 0 of 32, 4 of 32, 9 of 32 weren't reflected, which a thin slab and a short run overstate, against 1%, 6%, 20% measured (van Gorkum and Kornelsen, Radiat. Eff. 52, 25 (1980)). That met the mark that we had set beforehand.", "depths": "Depths count down from the host's top, which is the highest atom of its own elements in the slab at rest, outside any loose molecule, and are negative above that. Bonds are judged by distance.", "first_atoms_near_the_line_of_flight_in_r²SCAN": [{"atom": "Cu", "depth_Å": 0.0, "off_the_line_by_Å": 1.36, "bonded_to": "9 Cu", "its_shortest_bond_Å": 2.51, "Bader_charge_e": -0.03}, {"atom": "Cu", "depth_Å": 0.0, "off_the_line_by_Å": 1.47, "bonded_to": "9 Cu", "its_shortest_bond_Å": 2.51, "Bader_charge_e": -0.03}, {"atom": "Cu", "depth_Å": 0.0, "off_the_line_by_Å": 1.53, "bonded_to": "9 Cu", "its_shortest_bond_Å": 2.51, "Bader_charge_e": -0.03}, {"atom": "Cu", "depth_Å": 2.08, "off_the_line_by_Å": 1.38, "bonded_to": "12 Cu", "its_shortest_bond_Å": 2.52, "Bader_charge_e": 0.03}], "outcome_in_r²SCAN": "The Ar is reflected, and keeps 2.97 eV (5.9% of its energy). Nothing else leaves within 411 fs. No bond is left broken or new.", "the_trajectory_in_r²SCAN": {"fs": 411, "steps": 125, "the_projectile's_greatest_depth_Å": 1.82, "its_closest_approaches_Å": {"Cu": 1.53}, "what_came_clear": [{"what": "Ar", "through": "the top", "clear_after_fs": 353, "kinetic_energy_far_away_eV": 2.97, "degrees_from_the_normal": 7, "turned_by_degrees": 173, "cost_of_the_rest_of_its_way_when_taken_out_eV": 0.04}], "greatest_kinetic_energy_of_one_of_the_slab's_atoms_eV": {"Cu": {"in_the_trajectory": 7.8, "from_a_head-on_collision_of_two_free_atoms": 47.4}}, "where_the_energy_is_at_the_end_eV": {"the_motion_of_all_that_left": 2.97, "the_motion_of_all_that_stayed": 7.25, "potential_energy": 13.89, "taken_up_by_friction": 25.78, "lost_by_the_total's_error": 0.11}, "some_steps": {"columns": ["fs", "the projectile's depth, Å", "its kinetic energy, eV", "its nearest atom, Å", "the slab's kinetic energy, eV", "the potential energy, eV"], "rows": [[0.8, -3.72, 50.03, "Cu 3.96", 0.0, -0.03], [5.0, -3.07, 49.93, "Cu 3.36", 0.0, 0.01], [9.2, -2.42, 49.55, "Cu 2.78", 0.0, 0.38], [13.4, -1.77, 47.96, "Cu 2.24", 0.01, 1.94], [17.8, -1.12, 42.09, "Cu 1.78", 0.14, 7.65], [21.6, -0.62, 30.05, "Cu 1.55", 1.65, 18.22], [22.7, -0.49, 26.5, "Cu 1.53", 2.85, 20.59], [29.2, 0.14, 16.89, "Cu 1.64", 15.72, 17.17], [90.4, 1.72, 0.15, "Cu 2.66", 21.28, 26.4], [213.7, 0.06, 0.78, "Cu 2.45", 11.01, 20.02], [301.7, -2.52, 2.88, "Cu 3.19", 7.6, 16.57], [353.0, -4.46, 3.01, "Cu 4.46", 7.54, 15.1], [393.1, null, null, null, 6.42, 15.24]]}}, "the_hardest_collision": {"about": "The step with the greatest force on the projectile, before anything had left. Its potential energy counts from the slab at rest and the projectile far away, and is a single point in each method on r²SCAN's structures. ", "fs": 21.6, "depth_Å": -0.62, "nearest_atom": "Cu", "distance_Å": 1.55, "r²SCAN_force_eV_per_Å": 30.6, "the_projectile's_kinetic_energy_eV": 30.05, "potential_energy_eV": {"r²SCAN": 18.22, "r²SCAN+rVV10": 17.99, "PBEsol": 17.27, "RPBE": 19.61}, "the_methods'_spread": "2.34 eV, which is 5% of the impact's energy"}, "starting_structure": {"about": "36 atoms at and beneath the first contact, relaxed in r²SCAN. All places are in Cartesian Å, with x and y from the aim, and z from the host's top. The line of flight crosses x = y = 0 at z = 0.00.", "cell": [[13.081, 5.035, 0.0], [-10.901, 8.811, 0.0], [0.0, 0.0, 22.2]], "atoms": ["Cu 1.36 -0.03 0.00", "Cu -0.82 1.22 0.00", "Cu -0.81 -1.29 0.00", "Cu 1.36 2.49 0.00", "Cu 1.36 -2.56 0.00", "Cu -3.00 -0.04 0.00", "Cu 3.54 1.22 0.00", "Cu 3.54 -1.29 0.00", "Cu -0.81 3.74 0.00", "Cu -3.00 2.49 0.00", "Cu -0.82 -3.81 0.00", "Cu -3.00 -2.55 0.00", "Cu 3.55 3.74 0.00", "Cu 1.36 5.00 0.00", "Cu 3.54 -3.81 0.00", "Cu 1.36 -5.07 0.00", "Cu -5.17 1.22 0.00", "Cu 0.64 1.22 -2.08", "Cu 0.63 -1.29 -2.08", "Cu -1.55 -0.03 -2.08", "Cu 2.82 -0.03 -2.08", "Cu -1.54 2.49 -2.08", "Cu -1.55 -2.55 -2.08", "Cu 2.82 2.49 -2.08", "Cu 0.64 3.75 -2.08", "Cu 2.82 -2.55 -2.08", "Cu 0.64 -3.81 -2.08", "Cu -3.73 1.22 -2.08", "Cu -3.72 -1.29 -2.08", "Cu -0.09 -0.03 -4.16", "Cu 2.09 1.23 -4.15", "Cu 2.09 -1.29 -4.16", "Cu -0.09 2.49 -4.16", "Cu -0.09 -2.55 -4.15", "Cu -2.27 1.22 -4.16", "Cu -2.28 -1.29 -4.16"]}, "run_times": ["r²SCAN relaxation in VASP (155 atoms): 2,697 s on 32 vCPUs (Intel Xeon).", "single points of a free atom or molecule in VASP, in several spin states (r²SCAN) (1 atoms): 32 s on 16 vCPUs (AMD EPYC).", "a leg of a r²SCAN trajectory in VASP, 2 runs (156 atoms): 9,220 to 12,305 s each on 32 vCPUs (AMD EPYC).", "single points in VASP (r²SCAN, r²SCAN+rVV10, PBEsol, RPBE), 2 runs (155 to 156 atoms): 1,121 to 1,386 s each on 32 vCPUs (AMD EPYC).", "single points of a free atom or molecule in VASP, in several spin states (r²SCAN, r²SCAN+rVV10, PBEsol, RPBE) (1 atoms): 54 s on 16 vCPUs (AMD EPYC).", "r²SCAN relaxation in VASP, after an impact (155 atoms): 10,904 s on 32 vCPUs (Intel Xeon).", "r²SCAN single point in VASP, with Bader's charges by critic2 (155 atoms): 992 s on 32 vCPUs (Intel Xeon)."]}